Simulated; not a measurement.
{"formula": "MgCrSi2O6", "space_group": "P2_1/c", "property": "band gap", "method": {"name": "HSE06, without phonons or spin–orbit coupling", "program": "dft", "known_error": "In our tests on 44 magnetic insulators of 3d metals, HSE06 missed the measured gap, mostly an edge of absorption, by 0.7 eV on average, and was usually too wide."}, "notes": ["Excitations within a partly filled d shell can absorb light far below this gap.", "The remaining notes are on the crystal's structure and ground state.", "r²SCAN+U can choose the wrong magnetic order, or give one to a crystal that really has none."], "caution": "The crystal's structure or ground state is in some doubt; see the notes after the results.", "values": {"band_gap_eV": 3.27, "gap_type": "direct", "valence_top_at": "Γ", "conduction_bottom_at": "Γ", "least_direct_gap_eV": 3.27, "sizes_of_the_largest_moments_within_atomic_spheres_μB": {"Cr": 3.15}}, "structure": {"cell": {"a": 9.381, "b": 9.25, "c": 5.179, "beta": 101.85}, "sites": [["Mg", "4e", 0.2524, -0.0102, 0.0403], ["Cr", "4e", 0.2537, 0.1499, 0.534], ["Si", "4e", 0.0367, 0.6634, 0.7305], ["Si", "4e", 0.44, 0.6605, 0.1624], ["O", "4e", 0.0985, 0.726, 0.476], ["O", "4e", 0.1095, 0.5084, 0.7734], ["O", "4e", 0.1416, 0.1672, 0.8314], ["O", "4e", 0.3478, 0.5274, 0.238], ["O", "4e", 0.3863, 0.1328, 0.266], ["O", "4e", 0.3973, 0.7002, 0.8402]], "relaxed_in": "r²SCAN+U (U = 1 eV on Cr)", "starting_structure": "a calculated one from the Materials Project"}, "ground_state": {"method": "r²SCAN+U", "program": "dft", "energy_above_hull_meV_per_atom": 74, "band_gap_eV": 2.01, "magnetic_order": "antiferromagnetic"}, "notes_on_the_results": {"notes": ["The remaining notes are on the crystal's structure and ground state.", "The crystal's relaxation moved far from the starting structure.", "Another structure of this formula, one from the Materials Project in space group Pbca, lies 36 meV per atom below the crystal.", "The lowest calculated mixture of competing phases rests on the fitted energy of Cr, with which that metal's compounds are usually off by 0.1 eV for each of its atoms, and seldom by over 0.3. Alloys and other metal-rich compounds of Cr are left out in r²SCAN+U, and one of them might lower the mixture."]}, "run_times": {"this_property": ["HSE06 single point with band energies (40 atoms, 20 k-points, bands at 10 k-points, spin-polarised): 2.1 min on 16 vCPUs (Intel Xeon)."]}}